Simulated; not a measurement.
{"title": "the first reaction of F• near the Si–Si dimer bond of (*Si)₂(*SiCl)SiCl, on Si(100)-(2×1), with one Cl on each dimer atom", "sort": "an etchant's first reaction at a bond", "process": "chemical etching, by neutral molecules or atoms in a vacuum, with no ions, light or solvent", "equation": "the surface + F(g) → F (on its neighbour Si52), with the surface's Si49–Si52 (the named bond) parted", "notation": "A star marks an atom that is bound to the rest of the solid, a dot a dangling bond, and (g) one molecule or atom in the gas.", "surface": "Si(100)-(2×1), with one Cl on each dimer atom.", "molecules": ["F, fluorine atom"], "method": {"slab": "The slab was cut from the bulk crystal, with 7 atomic layers and an H-capped back. The lowest 2 layers and their H are held. For this record DFT relaxed all but the 32 held atoms of the slab's 80 (Si₅₆H₁₆Cl₈), in a periodic cell of 10.87 by 10.87 Å at 90° (1.18 nm²) that is 27.5 Å high.", "dft": "Plane-wave PAW DFT, with a cutoff of 570 eV (around which the plane waves fade out), a 2×2 mesh of k-points shifted from Γ by 0.5 and 0.5 of a step, Gaussian smearing of 0.01 eV and a dipole correction. Each gas is one molecule in a box, at the same cutoff. Structures were converged on r²SCAN+rVV10's own forces, to 0.03 eV/Å unless a doubt says otherwise, by our optimiser, in which a learned potential only chooses the next point. Each energy is then a single point with a search for lower electronic states, magnetic ones included. The values in HSE06-D3(BJ), rev-vdW-DF2 and RPBE are such single points on r²SCAN+rVV10's structures, and not those methods' own minima or saddles. RPBE has no dispersion term, so can put a state that dispersion binds, as it does a large adsorbed molecule, far too high.", "search": "Paths were searched with the potential PET-MAD (PET-MAD-S 1.6, learned from r²SCAN without spin), with D3(BJ) added. From 2 choices of reacting atoms it relaxed 99 poses with the bonds half made, tried to climb from 9 of them to saddles, and drove the bonds from 10 other starts, and found 5 paths, repeats included. The choices were of these sorts: at the reacting atom; at its neighbour. 2 of the lowest paths were then tried in DFT. The record gives one that runs downhill from the gas if there is one, and otherwise the lowest, preferring those without side reactions. Each saddle has a negative curvature in DFT, and was followed down on both sides. A lower path, or another reaction altogether, may exist. Any barrier between the gas and the path's start wasn't searched for in DFT. Beside those counts, a second search from 25 new starts, with another learned potential, offered DFT one further path. The path that is given came from it. Paths that begin after some other reaction were refused.", "zero_point_terms": "They are harmonic, from the vibrations of 8 atoms at and around the reacting bonds, with all the others held.", "warnings": "The optimiser's points go through the program's interface for dynamics, which can warn of a trajectory's energy whenever the search jumps to an unrelated structure. A real change of electronic state at a given structure shows against its single point, and is then listed as a doubt."}, "known_errors": ["For five abstractions of H from silanes and germane by H or Br atoms in the gas, whose measured activation energies are 0.03 to 0.22 eV, r²SCAN+rVV10 and HSE06-D3(BJ) gave no barrier, and CCSD(T) on r²SCAN+rVV10's paths was 67% too low, so all missed our mark. The highest step of one atom's removal didn't predict the measured activation energies of eight whole etches of Si and SiO₂, and missed our mark. Three of those, all by halogens or their atoms, had a stage for which no path to a stable product was found, and the other five were off by 0.8 eV on average (about 80%).", "In a random 44 steps with a whole barrier, a harder search from another seed moved that by a mean 0.04 eV (3%), and lowered no highest saddle by over 0.05 eV, but in two it found only a barrier 0.3 or 0.5 eV (5 or 48%) higher. Of eight with a partial or stray path, it lowered one by 1.05 eV (75% of those barriers' mean). Of 11 with no barrier, it gave a saddle in one. ", "Energies are electronic ones, extrapolated to no smearing, with no zero-point, thermal or entropy terms and no spin–orbit coupling. They hold for this slab and coverage, and the slab's size wasn't varied for this case.", "Only this bond was searched, so the etchant may react more easily at another. "], "doubts": ["Semilocal DFT spreads an unpaired electron too widely, which usually lowers a radical's barriers, and can remove them.", "Some of these results are doubtful; see the notes after them."], "reacting_bonds": {"mechanism_searched": "A search for the cleavage of just this bond found no path from the whole etchant and surface. So this one asked only for the radical's binding to either of its atoms, and the equation tells what followed. A further try then did find a path for that cleavage, which has a record of its own.", "how_the_search_began": "at its neighbour", "bonds_to_form": ["Si52–F81"]}, "outcome": "Two saddles were found on the path. The etchant first binds elsewhere (Si40–F81), so the path starts from there.", "values": [{"quantity": "barrier, from where the etchant first binds", "definition": "The energy of saddle 1 less that of the path's start. It's the path's largest rise from a minimum to a later saddle. Each method takes its own largest such value, among the sound states that it calculated, so in HSE06-D3(BJ) it's from intermediate 1 to saddle 2.", "eV": {"r²SCAN+rVV10": 0.31, "HSE06-D3(BJ)": 0.47, "rev-vdW-DF2": 0.21, "RPBE": 0.19}, "agreement": "The slab's 3 methods with dispersion span 0.26 eV, or 84% of r²SCAN+rVV10's value.", "zero_point_term_to_add_eV": {"r²SCAN+rVV10": -0.04}}, {"quantity": "saddle's energy from the gas", "definition": "The energy of saddle 1 less that of the reactants apart. It's negative where the saddle lies below the gas's level. Each method takes its own largest such value, among the sound states that it calculated, so in HSE06-D3(BJ) it's from the reactants apart to saddle 2.", "eV": {"r²SCAN+rVV10": -2.42, "HSE06-D3(BJ)": -1.89, "rev-vdW-DF2": -2.86, "RPBE": -2.2}, "agreement": "The slab's 3 methods with dispersion agree on the sign, and span 0.97 eV, or 40% of r²SCAN+rVV10's value. RPBE, without dispersion, has the same sign as r²SCAN+rVV10.", "zero_point_term_to_add_eV": {"r²SCAN+rVV10": 0.01}}, {"quantity": "reverse barrier, for a part of the step", "definition": "The energy of saddle 1 less that of the path's end. It's the largest such rise on the way back from the path's end. Each method takes its own largest such value, among the sound states that it calculated, so in HSE06-D3(BJ) it's from the path's end to saddle 2.", "eV": {"r²SCAN+rVV10": 1.37, "HSE06-D3(BJ)": 1.68, "rev-vdW-DF2": 1.0, "RPBE": 1.0}, "agreement": "The slab's 3 methods with dispersion span 0.68 eV, or 50% of r²SCAN+rVV10's value.", "zero_point_term_to_add_eV": {"r²SCAN+rVV10": -0.05}}, {"quantity": "largest rise", "definition": "Each method's own largest rise from one state to a later one, between the reactants and the products, among the states that it calculated. In r²SCAN+rVV10 it's from the path's start to saddle 1.", "eV": {"r²SCAN+rVV10": 0.31, "HSE06-D3(BJ)": 0.47, "rev-vdW-DF2": 0.21, "RPBE": 0.19}, "agreement": "The slab's 3 methods with dispersion span 0.26 eV, or 84% of r²SCAN+rVV10's value.", "zero_point_term_to_add_eV": {"r²SCAN+rVV10": -0.04}}, {"quantity": "reaction energy", "definition": "The energy of the path's end less that of the reactants apart. It's negative where the step releases energy. The product is the minimum in which this path ends, and may not be the lowest.", "eV": {"r²SCAN+rVV10": -3.79, "HSE06-D3(BJ)": -3.57, "rev-vdW-DF2": -3.87, "RPBE": -3.21}, "agreement": "The slab's 3 methods with dispersion agree on the sign, and span 0.30 eV, or 8% of r²SCAN+rVV10's value. RPBE, without dispersion, has the same sign as r²SCAN+rVV10.", "zero_point_term_to_add_eV": {"r²SCAN+rVV10": 0.06}}], "notes": ["The first search's path had its top at -2.42 eV from the reactants apart in r²SCAN+rVV10, and a saddle at which none of the step's bonds was clearly changing. So the search was repeated from another seed. That gave no path, so this record gives the first.", "HSE06-D3(BJ)'s values are less sure, since the program warned of the path's start and intermediate 1 (dispersion reference change)."], "states": {"about": "All of these are r²SCAN+rVV10's, unless a key names another method. An atom's number is its place in the cell, and a bonded neighbour is any atom within about 1.3 times the sum of the covalent radii, which at a saddle can be a mere contact. Energies count from the surface before the step, with any arriving gas far away. An imaginary wavenumber is from DFT's curvature along a direction that the optimiser's model gave, so its size is a lower limit. Bader's charges are left out where their basins were doubtful, and on a slab with covalent bonds between like atoms, where their signs can mislead. Löwdin's are on another scale, and are too positive by the electrons that their orbitals miss, as their mean shows. Atoms' moments are Hirshfeld's. A slab's gap and edges are those of the whole thin slab at its k-points, surface states and underside included, so they aren't the material's own. Those points omit Γ, so they can overstate even the slab's gap, and serve only to compare states. The dipole is the whole cell's, and is positive where its positive end is on top.", "in_order": [{"state": "the surface before the step", "is": "a minimum", "bonded_neighbours_Å": {"Si52": "Cl76 2.06, Si43 2.36, Si44 2.36, Si49 2.42"}, "loewdin_charges_e": {"Si52": 0.37, "mean of all atoms": 0.04}, "gap_eV": {"r²SCAN+rVV10": 1.5, "HSE06-D3(BJ)": 1.95}, "band_edges_from_the_vacuum_eV": {"r²SCAN+rVV10": {"highest_filled": -6.22, "lowest_empty": -4.71}, "HSE06-D3(BJ)": {"highest_filled": -6.55, "lowest_empty": -4.6}}, "dipole_e_Å": -0.66}, {"state": "the arriving gas", "is": "an atom of F", "bonded_neighbours_Å": {"F81": "none"}, "loewdin_charges_e": {"F81": 0.0, "mean of all atoms": 0.0}, "moments_muB": {"molecule": 1.0, "F81": 1.0}}, {"state": "the path's start", "is": "a minimum", "energy_eV": -2.74, "lengths_Å": {"Si52–F81": 2.84}, "bonded_neighbours_Å": {"Si52": "Cl76 2.06, Si44 2.37, Si43 2.38, Si49 2.40", "F81": "Si40 1.72"}, "loewdin_charges_e": {"Si52": 0.41, "F81": -0.51, "mean of all atoms": 0.04}, "gap_eV": {"r²SCAN+rVV10": 0.0, "HSE06-D3(BJ)": 0.0}, "dipole_e_Å": -0.68, "other_bonds_since_the_reactants": "Si40–F81 formed"}, {"state": "saddle 1", "is": "a saddle", "energy_eV": -2.42, "lengths_Å": {"Si52–F81": 2.92}, "imaginary_wavenumber_per_cm": 244, "bonded_neighbours_Å": {"Si52": "Cl76 2.06, Si44 2.37, Si43 2.37, Si49 2.40", "F81": "Si39 2.13, Si40 2.13"}, "loewdin_charges_e": {"Si52": 0.41, "F81": -0.55, "mean of all atoms": 0.04}, "gap_eV": {"r²SCAN+rVV10": 0.0, "HSE06-D3(BJ)": 0.0}, "dipole_e_Å": -0.68, "other_bonds_since_the_reactants": "Si39–F81 and Si40–F81 formed"}, {"state": "intermediate 1", "is": "a minimum", "energy_eV": -2.74, "lengths_Å": {"Si52–F81": 2.84}, "bonded_neighbours_Å": {"Si52": "Cl76 2.06, Si44 2.38, Si43 2.38, Si49 2.40", "F81": "Si39 1.73"}, "loewdin_charges_e": {"Si52": 0.41, "F81": -0.52, "mean of all atoms": 0.04}, "gap_eV": {"r²SCAN+rVV10": 0.0, "HSE06-D3(BJ)": 0.0}, "dipole_e_Å": -0.68, "other_bonds_since_the_reactants": "Si39–F81 formed"}, {"state": "saddle 2", "is": "a saddle", "energy_eV": -2.43, "lengths_Å": {"Si52–F81": 2.68}, "imaginary_wavenumber_per_cm": 107, "bonded_neighbours_Å": {"Si52": "Cl76 2.05, Si43 2.36, Si44 2.36, Si49 2.42", "F81": "none"}, "loewdin_charges_e": {"Si52": 0.46, "F81": -0.63, "mean of all atoms": 0.04}, "gap_eV": {"r²SCAN+rVV10": 0.0, "HSE06-D3(BJ)": 0.0}, "dipole_e_Å": -0.71}, {"state": "the path's end", "is": "a minimum", "energy_eV": -3.79, "lengths_Å": {"Si52–F81": 1.61}, "bonded_neighbours_Å": {"Si52": "F81 1.61, Cl76 2.05, Si43 2.35, Si44 2.35", "F81": "Si52 1.61"}, "loewdin_charges_e": {"Si52": 0.92, "F81": -0.48, "mean of all atoms": 0.04}, "moments_muB": {"cell": 1.0, "Si49": 0.49}, "gap_eV": {"r²SCAN+rVV10": 1.13, "HSE06-D3(BJ)": 1.5}, "dipole_e_Å": -0.63, "other_bonds_since_the_reactants": "Si49–Si52 parted"}]}, "structures": {"about": "Positions in Å of the reacting groups and the atoms that hold them, with the vacuum along +z. The minima and saddles are r²SCAN+rVV10's. The slab is periodic in its plane, so two bonded atoms may be printed a cell apart.", "the path's start": "Si39 5.43 -0.01 12.48; Si40 7.86 2.43 12.96; Si43 4.04 1.46 13.73; Si44 6.69 4.29 13.76; Si49 3.19 4.99 14.96; Si52 4.90 3.30 14.96; Cl76 5.38 2.81 16.90; F81 7.00 1.57 14.18", "saddle 1": "Si39 5.57 0.13 12.65; Si40 8.02 2.59 12.65; Si43 3.97 1.46 13.75; Si44 6.69 4.18 13.75; Si49 3.19 4.97 14.97; Si52 4.88 3.27 14.98; Cl76 5.38 2.77 16.91; F81 6.79 1.36 13.88", "saddle 2": "Si39 5.49 0.05 12.59; Si40 8.14 2.70 12.52; Si43 3.99 1.44 13.74; Si44 6.72 4.13 13.73; Si49 3.24 4.91 14.97; Si52 4.95 3.20 14.98; Cl76 5.39 2.77 16.93; F81 6.68 1.25 14.34", "the path's end": "Si39 5.43 -0.02 12.46; Si40 8.17 2.72 12.46; Si43 4.00 1.40 13.72; Si44 6.75 4.16 13.72; Si49 2.99 5.16 14.92; Si52 5.52 2.63 15.01; Cl76 4.91 3.24 16.87; F81 6.64 1.51 15.35"}, "notes_on_the_results": {"doubts": ["By the path's end, Si49–Si52 parted too. The search didn't ask for that, and the energies include it.", "Another proposed path, which might be lower, came to nothing in DFT. The etchant had already reacted where the path began.", "One of the potential's lowest adsorbed complexes reacted as DFT relaxed it, by this step or another, so there may be a way with no barrier.", "In the path's start, saddle 1, intermediate 1 and saddle 2 the total moment doesn't fit the number of electrons, since levels are partly filled over the k-points. That is no true spin state of one reacting site.", "At saddle 1 none of the step's own bonds is clearly forming or breaking: each is either well beyond a bond's length or little changed by the unstable mode, in which F81 moves most. So it's either a very loose saddle or that of another motion on the way, such as a group's turning. Values that rest on it are this path's, and a better path may lie lower."]}, "run_times": ["search for the step's paths with the learned potential PET-MAD and D3(BJ), 3 runs (81 atoms): 1,694 to 3,666 s each on 16 vCPUs (AMD EPYC, Intel Xeon).", "starts for a second search with the learned potential PET-MAD and D3(BJ), 3 runs (81 atoms): 72 to 133 s each on 8 vCPUs (AMD EPYC, Intel Xeon).", "searches for saddles and their ends with a learned potential, and not DFT, 3 runs (81 atoms): 8 to 70 s each on one shared H100.", "single points on a second search's paths with the learned potential PET-MAD and D3(BJ), 3 runs (81 atoms): 32 to 75 s each on 4 vCPUs (AMD EPYC, Intel Xeon).", "r²SCAN+rVV10 relaxation, with the learned potential PET-MAD choosing the steps, 21 runs (80 to 81 atoms): 61 to 2,958 s each on 16 vCPUs (AMD EPYC, Intel Xeon, Intel Xeon 6975P-C, Intel Xeon Platinum 8488C).", "r²SCAN+rVV10 single point, with a search for lower electronic states, 28 runs (80 to 81 atoms): 89 to 1,101 s each on 16 vCPUs (AMD EPYC, AMD EPYC 9755, Intel Xeon, Intel Xeon 6975P-C, Intel Xeon Platinum 8259CL, Intel Xeon Platinum 8488C).", "r²SCAN+rVV10 relaxation of a molecule in the DFT code, with the learned potential PET-MAD choosing the steps (1 atoms): 19 s on 8 vCPUs (AMD EPYC).", "r²SCAN+rVV10 single point of a molecule in the DFT code, with a search for lower electronic states (1 atoms): 22 s on 8 vCPUs (AMD EPYC).", "r²SCAN+rVV10 search for saddles and their ends in the DFT code, with the learned potential PET-MAD choosing the steps, 3 runs (81 atoms): 3,843 to 16,256 s each on 16 vCPUs (AMD EPYC, Intel Xeon).", "search for the lowest product with the learned potential PET-MAD and D3(BJ), 2 runs (81 atoms): 120 to 167 s each on 16 vCPUs (AMD EPYC).", "rev-vdW-DF2 single point of a molecule in the DFT code, with a search for lower electronic states (1 atoms): 17 s on 8 vCPUs (AMD EPYC).", "RPBE single point of a molecule in the DFT code, with a search for lower electronic states (1 atoms): 8 s on 8 vCPUs (AMD EPYC).", "HSE06-D3(BJ) single point of a molecule in the DFT code, with a search for lower electronic states (1 atoms): 10 s on 8 vCPUs (AMD EPYC).", "rev-vdW-DF2 single point, with a search for lower electronic states, 5 runs (80 to 81 atoms): 43 to 115 s each on 16 vCPUs (AMD EPYC, Intel Xeon, Intel Xeon 6975P-C).", "RPBE single point, with a search for lower electronic states, 5 runs (80 to 81 atoms): 54 to 103 s each on 16 vCPUs (AMD EPYC, Intel Xeon, Intel Xeon 6975P-C).", "HSE06-D3(BJ) single point, with a search for lower electronic states, 5 runs (80 to 81 atoms): 15 to 17 s each on one H100.", "r²SCAN+rVV10 force constants by finite differences in the DFT code, 11 runs (80 to 81 atoms): 676 to 2,424 s each on 16 vCPUs (AMD EPYC 9755, Intel Xeon 6975P-C, Intel Xeon Platinum 8488C).", "r²SCAN+rVV10 force constants by finite differences in the DFT code (1 atoms): 24 s on 8 vCPUs (AMD EPYC).", "rev-vdW-DF2 single points on 5 structures in the DFT code, with a search for lower electronic states (81 atoms): 1,034 s on 16 vCPUs (Intel Xeon).", "RPBE single points on 5 structures in the DFT code, with a search for lower electronic states (81 atoms): 695 s on 16 vCPUs (Intel Xeon).", "HSE06-D3(BJ) single points on 5 structures in the DFT code, with a search for lower electronic states (81 atoms): 75 s on one H100.", "search for open lines to the bond with the learned potential PET-MAD and D3(BJ) (81 atoms): 518 s on 16 vCPUs (Intel Xeon).", "r²SCAN+rVV10 search for a direct attack in the DFT code, with the learned potential PET-MAD choosing the steps, 8 runs (81 atoms): 1,295 to 3,503 s each on 16 vCPUs (AMD EPYC, AMD EPYC 9755, Intel Xeon, Intel Xeon 6975P-C).", "first guesses at the step's saddles with the learned potential PET-MAD and D3(BJ) (81 atoms): 73 s on 16 vCPUs (Intel Xeon).", "relaxations with a learned potential, and not DFT (81 atoms): 25 s on one shared H100.", "checks of the proposed structures with the learned potential PET-MAD and D3(BJ) (81 atoms): 19 s on 8 vCPUs (AMD EPYC).", "search for an intact product with the learned potential PET-MAD and D3(BJ) (81 atoms): 165 s on 16 vCPUs (Intel Xeon).", "single points of a molecule or a capped cluster in HSE06-D3(BJ), ωB97M-V, r²SCAN+rVV10, in a triple-zeta basis, in the DFT code, 3 runs (1 to 24 atoms): 3 to 75 s each on 8 vCPUs (AMD EPYC, AMD EPYC 9755).", "CCSD(T) of a molecule or a capped cluster in a triple-zeta basis, with MP2 in a quadruple-zeta one, in the DFT code, 2 runs (23 to 24 atoms): 178 to 1,226 s each on 32 vCPUs (AMD EPYC 9755, Intel Xeon Platinum 8488C).", "CCSD(T) of a molecule or a capped cluster in a triple-zeta basis, with MP2 in a quadruple-zeta one, in the DFT code (1 atoms): 5 s on 8 vCPUs (AMD EPYC)."]}